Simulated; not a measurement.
{"formula": "Al2CTe", "space_group": "I-42d", "property": "Seebeck coefficient against doping and temperature", "of": {"carriers": "electrons"}, "method": {"name": "Boltzmann equation at a constant relaxation time, on r²SCAN's bands with spin–orbit coupling", "program": "The DFT code and BoltzTraP2 26.3.1", "known_error": "In our tests on 18 doped crystals with gaps under 1 eV in r²SCAN, it missed 76 measured coefficients by 24 μV/K in the median, and nine in ten by under 100."}, "notes": ["BoltzTraP2 interpolated the bands from 219 k-points that symmetry leaves distinct, and misses further points near the edges by about 1 meV.", "Each mass is that of one parabolic band with as many electrons and the same conductivity or Seebeck coefficient. Those are of the electrons alone, and count the undoped crystal's own among them.", "The values without an axis are for grains of all orientations side by side.", "While one sign of carrier conducts, the coefficient depends on how the relaxation time changes with energy, and not on its length. The second set of values has scattering in proportion to the density of states, which in doped crystals missed measurements by more, nearly always falling short, and sometimes had the wrong sign.", "Doping only moves the Fermi level in the static crystal's bands, which is crude at 10²¹ per cm³. Phonon drag and polarons are left out, and whether the crystal can be so doped or so heated isn't calculated.", "The remaining notes are on the crystal's structure and ground state.", "With spin–orbit coupling a gap in r²SCAN is usually too narrow, so it needn't be nearer the real one than the gap without."], "caution": "Some of these results are doubtful; see the notes after them.", "structure": {"cell": {"a": 5.453, "c": 10.042}, "sites": [["Al", "8d", 0.1352, 0.25, 0.125], ["C", "4a", 0, 0, 0], ["Te", "4b", 0, 0, 0.5]], "relaxed_in": "r²SCAN", "starting_structure": "a calculated one from the Alexandria database"}, "values": {"net_doping_per_cm3": [1e+18, 1e+19, 1e+20, 1e+21], "seebeck_coefficient_microvolt_per_K": {"300 K": [-347, -163, -47, null], "600 K": [-439, -246, -92, null], "900 K": [-480, -302, -135, null]}, "seebeck_coefficient_with_scattering_by_density_of_states_microvolt_per_K": {"300 K": [-297, -122, -24, null], "600 K": [-386, -196, -51, null], "900 K": [-434, -243, -77, null]}, "seebeck_coefficient_by_axis_microvolt_per_K": {"a": {"300 K": [-346, -163, -46, null], "600 K": [-438, -245, -91, null], "900 K": [-482, -301, -134, null]}, "c": {"300 K": [-350, -166, -49, null], "600 K": [-443, -250, -96, null], "900 K": [-472, -307, -138, null]}}, "conductivity_over_relaxation_time_1e18_per_ohm_m_s": {"300 K": [0.091, 0.89, 7.9, null], "600 K": [0.086, 0.85, 7.7, null], "900 K": [0.085, 0.81, 7.5, null]}, "conductivity_over_relaxation_time_by_axis_1e18_per_ohm_m_s": {"a": {"300 K": [0.11, 1.1, 9.5, null], "600 K": [0.1, 1.0, 9.2, null], "900 K": [0.1, 0.97, 9.0, null]}, "c": {"300 K": [0.051, 0.51, 4.8, null], "600 K": [0.05, 0.49, 4.7, null], "900 K": [0.051, 0.48, 4.6, null]}}, "undoped_seebeck_coefficient_microvolt_per_K": {"600 K": -419, "900 K": -272}, "undoped_seebeck_coefficient_with_scattering_by_density_of_states_microvolt_per_K": {"600 K": -821, "900 K": -558}, "undoped_seebeck_coefficient_by_axis_microvolt_per_K": {"a": {"600 K": -508, "900 K": -336}, "c": {"600 K": -133, "900 K": -70}}, "undoped_conductivity_over_relaxation_time_1e18_per_ohm_m_s": {"600 K": 0.00041, "900 K": 0.019}, "undoped_conductivity_over_relaxation_time_by_axis_1e18_per_ohm_m_s": {"a": {"600 K": 0.00047, "900 K": 0.022}, "c": {"600 K": 0.00029, "900 K": 0.014}}, "undoped_carriers_of_each_sign_per_cm3": {"600 K": 3600000000000000.0, "900 K": 1.8e+17}, "fermi_level_above_the_conduction_band_bottom_eV": {"300 K": [-0.04, 0.04, 0.22, null], "600 K": [-0.13, 0.0, 0.21, null], "900 K": [-0.25, -0.06, 0.19, null]}, "conductivity_mass_in_electron_masses": {"300 K": [0.31, 0.32, 0.36, null], "600 K": [0.33, 0.33, 0.36, null], "900 K": [0.34, 0.35, 0.38, null]}, "seebeck_mass_in_electron_masses": {"300 K": [0.32, 0.32, 0.34, null], "600 K": [0.33, 0.33, 0.35, null], "900 K": [0.34, 0.35, 0.38, null]}, "highest_power_factor_over_relaxation_time_1e10_W_per_m_K2_s": {"300 K": 2.4, "600 K": 9.6, "900 K": 21}, "doping_at_that_power_factor_per_cm3": {"300 K": 2e+19, "600 K": 4e+20, "900 K": 5e+20}, "seebeck_coefficient_at_that_power_factor_microvolt_per_K": {"300 K": -134, "600 K": -58, "900 K": -84}, "with_a_coefficient_of_at_least_100_microvolt_per_K": {"highest_power_factor_over_relaxation_time_1e10_W_per_m_K2_s": {"600 K": 6.8, "900 K": 15}, "doping_at_that_power_factor_per_cm3": {"600 K": 5e+19, "900 K": 2e+20}, "seebeck_coefficient_at_that_power_factor_microvolt_per_K": {"600 K": -129, "900 K": -101}}, "gap_of_these_bands_eV": 0.97}, "ground_state": {"method": "r²SCAN", "program": "dft", "energy_above_hull_meV_per_atom": 103, "magnetic_order": "none"}, "notes_on_the_results": {"notes": ["The undoped crystal's own electrons and holes change the coefficient by 10 μV/K or more up to 10¹⁸ per cm³ at 900 K, and the second set's often at heavier doping and lower temperature too. Those values hang on the gap, and on giving electrons and holes the same relaxation time. r²SCAN usually makes a gap too narrow. HSE06 gives these bands a gap of 1.26 eV.", "The bands have a gap of 0.97 eV, against a gap of 1.08 eV without spin–orbit coupling.", "Within 0.3 eV of their bottom, the conduction bands have minima at Γ (one valley).", "The undoped values hang on the gap, and the coefficient above all on the assumption that electrons and holes have the same relaxation time. At 600 K they hold only for a perfect crystal, since a real one's defects can outnumber so few carriers. At 300 K the gap is too wide for the sums to give them.", "A null Seebeck coefficient at one doping is where the Fermi level would lie over 0.5 eV beyond the gap, which wasn't calculated.", "The highest power factor is sought among the dopings of 10¹⁷ to 10²¹ per cm³ that give the coefficient the carriers' own sign, and leave the Fermi level within 0.5 eV of the gap. At 600 and 900 K it is still rising at one of those limits. At 600 and 900 K its coefficient is under 100 μV/K in size, so the carriers' own conduction of heat would leave a poor thermoelectric.", "The remaining notes are on the crystal's structure and ground state.", "Without spin–orbit coupling, a narrow gap in r²SCAN of a compound of Sb, Te, Hg or Tl can be too wide as well as too narrow."]}, "run_times": {"this_property": ["r²SCAN+SOC single point with band energies, 3 runs (8 atoms, 75 k-points): from 8 s (bands at 30 k-points) to 17 s (bands at 127 k-points) on 16 vCPUs (AMD EPYC), summing to 39 s.", "BoltzTraP2, band interpolation and Boltzmann transport (8 atoms, 10 bands, 219 irreducible k-points): 5 s on 4 vCPUs (AMD EPYC).", "BoltzTraP2, band interpolation and search for valleys (8 atoms, 10 bands, 219 irreducible k-points): 3 s on 4 vCPUs (AMD EPYC).", "Together these used 11 vCPU-minutes."]}}